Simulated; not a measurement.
{"formula": "TiCo", "space_group": "Pm-3m", "property": "the formation energy and the cohesive energy", "method": {"name": "the RPA on formation and cohesion, starting from the crystal as relaxed in r²SCAN", "program": "VASP 6.6.1", "as_run": ["VASP calculated the energy by the RPA, with exact exchange, on r²SCAN's orbitals, for the structure that r²SCAN relaxed, and moved no atom."], "by_quantity": ["formation energy: RPA; from hcp Ti and ferromagnetic hcp Co", "cohesive energy: RPA"], "in_general": "Exact exchange plus correlation in the random-phase approximation (RPA), on r²SCAN's orbitals, for the relaxed crystal, its elements and most free atoms, without vibrations. It takes metals and magnets. In our tests it missed 41 measured formation enthalpies by 0.05 eV per atom on average, and r²SCAN by 0.07. Twelve light insulators' cohesive energies were 0.1 to 0.4 eV per atom below the measurements in Goldzak et al. (2022). VASP gives the exchange and correlation energies. In a second check, our DFT code repeats them for the crystal and most elements, but no free atom. Our own scripts combine and extrapolate runs with several cutoffs, k-meshes, boxes and frozen cores.", "caveats": ["In our two tests on magnetic alloys the RPA was no surer than r²SCAN: both came within 0.02 eV per atom of CoPt's measured formation enthalpy, and bound FePt about 0.1 too strongly.", "The error is judged from the changes with the k-mesh and from tests against a second program. The cohesive energy's error also has an allowance for the free atoms, which is largest, and partly a guess, for an open d shell. Both errors leave out the RPA's own error.", "The RPA's orbitals, r²SCAN's and not PBEsol's, were chosen here partly because they matched measured energies and volumes slightly better, in tests that may have included this crystal."]}, "notes": ["VASP calculated the energy by the RPA, with exact exchange, on r²SCAN's orbitals, for the structure that r²SCAN relaxed, and moved no atom.", "In our two tests on magnetic alloys the RPA was no surer than r²SCAN: both came within 0.02 eV per atom of CoPt's measured formation enthalpy, and bound FePt about 0.1 too strongly.", "The energy of TiCo is raised by an estimated 0.03 eV per atom, in step with its pure elements' when their magnetism is taken from PBEsol's orbitals, which give truer moments.", "Each code has its own such shift, which cancels in a formation energy as far as the atoms keep their elements' moments.", "The error is judged from the changes with the k-mesh and from tests against a second program. The cohesive energy's error also has an allowance for the free atoms, which is largest, and partly a guess, for an open d shell. Both errors leave out the RPA's own error. The calculations went as far as 216 k-points for TiCo, with reduced cutoffs on the finest mesh."], "structure": {"cell": {"a": 2.988}, "sites": [["Ti", "1a", 0, 0, 0], ["Co", "1b", 0.5, 0.5, 0.5]], "relaxed_in": "r²SCAN", "starting_structure": "a calculated one from the Materials Project"}, "values": {"formation_energy_by_the_RPA_in_eV_per_atom": "-0.31 (from hcp Ti and ferromagnetic hcp Co)", "cohesive_energy_by_the_RPA_in_eV_per_atom": 4.72}, "notes_on_the_results": {"notes": ["Formation energy by the RPA: −0.31 ± 0.05 eV per atom, from hcp Ti (space group P6_3/mmc) and ferromagnetic hcp Co (space group P6_3/mmc), whose energies were found beforehand. r²SCAN makes the moments of metallic Co too large, so the magnetic part of its energy is the RPA's on PBEsol's orbitals, which in VASP raises the metal's energy by 0.09 eV for each Co atom. Solid Ti and Co are as r²SCAN+rVV10 relaxed them.", "r²SCAN itself gives a formation energy of −0.408 eV per atom, from ω-Ti (space group P6/mmm, lower in r²SCAN than its usual form) and ferromagnetic fcc Co (space group Fm-3m, lower in r²SCAN than its usual form). From the RPA's forms of the elements it would give about −0.43.", "Cohesive energy by the RPA: 4.72 ± 0.43 eV per atom, from free atoms, without zero-point motion. For comparison, it gives 4.6 ± 0.6 for hcp Ti and 4.2 ± 0.6 for ferromagnetic hcp Co, in eV per atom.", "r²SCAN itself gives a cohesive energy of 5.11 eV per atom.", "TiCo was run with spin, in the magnetic order that it was relaxed in, and r²SCAN's orbitals give it up to 1.4 μB on an atom."], "on_the_method": {"uncertainty_of_the_calculation": {"formation energy": "0.05 eV per atom", "cohesive energy": "0.43 eV per atom"}}}, "run_times": {"this_calculation": ["Choice of k-meshes: 1 s on 4 vCPUs (AMD EPYC).", "VASP, r²SCAN ground state, 2 runs (2 atoms, spin-polarised): 31 s (4×4×4 k-mesh) and 2.8 min (24×24×24 k-mesh) on 16 vCPUs.", "VASP, RPA@r²SCAN total energy with its ground state (2 atoms, 4×4×4 k-mesh, 460 eV cutoff, all bands, 307 eV response cutoff, spin-polarised): 4.1 min on 16 vCPUs (AMD EPYC).", "VASP, RPA@r²SCAN total energy at reduced cutoffs with its ground state, 3 runs (2 atoms, 380 eV cutoff, bands to 220 eV, 150 eV response cutoff, spin-polarised): from 84 s (4×4×4 k-mesh) to 6.8 min (6×6×6 k-mesh) on 16 vCPUs, summing to 10 min.", "Together these used 4.7 vCPU-hours."]}}